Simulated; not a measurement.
{"formula": "CaZn2AlSi", "space_group": "Imm2", "property": "electron–phonon coupling and superconductivity", "method": {"name": "Harmonic phonons and their coupling to the electrons by linear response in r²SCAN, without spin–orbit coupling, and then the isotropic Eliashberg equations, with an assumed μ* of 0.13, the conventional value (arXiv:cond-mat/9604124), which we take at the phonons' root mean square energy", "program": "dft", "known_error": "In our tests on 39 superconductors it gave 0.3 to 5.5 times the measured transition temperature, and typically 1.3 times, on 20 its λ was typically 1.5 times the value inferred from experiment, and a few metals that hardly superconduct, or don't, got transitions of up to 12 K."}, "notes": ["The mesh of phonons stands for a supercell 12 Å wide. The electrons' smearing of 0.4 eV, with which the phonons were calculated, can hide a weak charge-density wave. For the sums over the Fermi surface, the phonons and their coupling were interpolated onto a much denser mesh.", "With an eighth of the points on the mesh for the Fermi surface, λ comes out within 1%. The full mesh's density of states is within 3% of the converged one. The phonons' own mesh wasn't refined. At q = (0, 0.5, 0.5) and q = (0.5, 0, 0.5) in the reciprocal axes of the cell that is given, where a distortion would double the primitive cell, the phonons are merely interpolated, so an instability there could be missed.", "A transition temperature of zero means that none was found down to 0.1 K."], "caution": "Some of these results are doubtful; see the notes after them.", "values": {"electron_phonon_coupling_lambda": 0.27, "lambda_by_the_element_that_moves": {"Ca": 0.05, "Zn": 0.12, "Al": 0.05, "Si": 0.06}, "three_lowest_branches_share_of_lambda_percent": 29, "most_strongly_coupled_share_of_the_zone_that_gives_half_of_lambda_percent": 28, "superconducting_temperature_K": 0.0, "superconducting_temperature_at_other_mu_star_K": {"0.10": 0, "0.16": 0}, "superconducting_temperature_anisotropic_K": 0.0, "sommerfeld_coefficient_with_phonon_enhancement_mJ_per_K2_per_mol_of_formula_units": 3.2, "states_of_both_spins_at_fermi_level_per_eV_per_atom": 0.21, "plasma_energy_eV": 4.8, "root_mean_square_fermi_speed_1e6_m_per_s": 0.88, "coupling_weighted_logarithmic_mean_phonon_energy_meV": 20, "coupling_weighted_root_mean_square_phonon_energy_meV": 25, "lambda_times_mean_square_phonon_energy_meV2": 170, "phonon_energy_below_which_half_of_lambda_lies_meV": 20, "highest_phonon_energy_meV": 46}, "structure": {"cell": {"a": 4.057, "b": 4.118, "c": 10.911}, "sites": [["Ca", "2a", 0, 0, 0], ["Zn", "2a", 0, 0, 0.3864], ["Zn", "2b", 0, 0.5, 0.7466], ["Al", "2b", 0, 0.5, 0.2489], ["Si", "2a", 0, 0, 0.6069]], "relaxed_in": "r²SCAN", "starting_structure": "a calculated one from the Alexandria database"}, "ground_state": {"method": "r²SCAN", "program": "dft", "energy_above_hull_meV_per_atom": 0, "magnetic_order": "none"}, "notes_on_the_results": {"notes": ["The density of states is averaged over much less than 0.1 eV, and a mean over that range differs from it."]}, "run_times": {"this_property": ["r²SCAN single point, 2 runs (5 atoms): 10 s (120 k-points) and 22 s (972 k-points) on 4 vCPUs (Intel Xeon).", "r²SCAN relaxation (5 atoms, 400 k-points, 5 steps): 22 s on 4 vCPUs (Intel Xeon).", "r²SCAN relaxation (5 atoms, 972 k-points, 5 steps): 13 s on 16 vCPUs (Intel Xeon).", "r²SCAN DFPT electron–phonon coupling with its ground state, Boltzmann resistivity and Eliashberg equations (5 atoms, 432 k-points, 16-point q-mesh, 8,192-point fine k- and q-mesh): 1.9 h on 16 vCPUs (Intel Xeon).", "Together these used 30 vCPU-hours."]}}